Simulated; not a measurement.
{"material": "amorphous SiO₂/largely crystalline HfO₂ with an oxide layer of 50% B and 50% Y", "family": "dipole layers between amorphous silica and largely crystalline hafnia", "design": {"dopant": "B", "codopant": "Y", "share": 50}, "added_cations_1e14_per_cm2": {"B": 3.63, "Y": 3.63}, "method": "Learned potentials made this structure. NEP89 quenched the two films, and PET-MAD relaxed them, and then, with every mass set to 25 u, melted the middle of the stack at 5000 K, held it at 3200 K for 4.5 ps, cooled it to 1400 K in 9 ps and then to 100 K, and relaxed it. r²SCAN at 500 eV (PAW, Γ point, dipole correction) then relaxed it for up to 12 steps, towards 0.12 eV/Å. Atoms tagged 0 stayed where the potentials put them, and those tagged 2 moved as one body. The undoped stacks' and crystalline oxides' values were calculated beforehand in the DFT code, with the same PAW files. A threshold shift is the vacuum step of a blank, which is the same stack with a layer of HfO₂, less this stack's.", "check_against_measurements": "This method missed its check: for six elements, differences between mean shifts were 0.32 V off, where 0.25 was allowed and predicting no change gives 0.44. That supports a large change's direction, and not its size. The other quantities are unchecked. No measured shift was compared for B. Measured with Y alone, in other stacks: −0.14 V for 0.1 nm of its oxide, and −0.22 V for 0.7 nm (Zheng et al., IEEE Transactions on Electron Devices, 2022).", "limits": "There is no silicon channel, gate metal or fixed charge, and the layer was put at the interface by hand. The potentials have no explicit long-range electrostatics. PET-MAD's energies favour large dipoles more than r²SCAN's do, so it probably exaggerates differences between layers. The slab's free faces can set its gap. The melt's height is fixed by an assumed volume for each oxide, which the added thickness mostly repeats.", "note": "This is one small glass. Its step scatters from glass to glass by 0.6 to 1.2 V, depending on the layer, so only the mean of many is a prediction. A state's shares are as the DFT code divides it among the atoms, and another division would give other shares.", "zero_of_the_shifts": "The blank only adds HfO₂ to HfO₂, which should shift nothing, yet its vacuum step lies 0.26 ± 0.05 V from that of the stack with no layer, for an unknown cause. So the zero of these shifts is unsure by about that much, and those from the blank were mostly more negative than the measured ones. This layer's mean shift is negative from the blank and positive from the stack with no layer, so the calculation doesn't show which way it moves a threshold.", "threshold_shift_of_all_cells_V": {"mean": -0.194, "standard_error": 0.08, "cells": 128, "mean_from_the_stack_with_no_layer": 0.071}, "r2SCAN": {"vacuum_step_hafnia_less_silica_eV": -2.486, "slab_gap_eV": 3.478, "highest_filled_state_shares": {"Si": 0.04, "O": 0.94, "Hf": 0.0, "Y": 0.02, "B": 0.0}, "lowest_empty_state_shares": {"Si": 0.0, "O": 0.4, "Hf": 0.6, "Y": 0.0, "B": 0.0}, "threshold_shift_V": 1.093, "largest_force_left_eV_per_angstrom": 0.171, "dopants": {"B": {"effective_coordination_number": 2.69, "oxygen_bond_angstrom": 1.339, "share_of_its_oxygens_on_Si": 0.3, "share_of_its_oxygens_on_Hf": 0.6}, "Y": {"effective_coordination_number": 4.65, "oxygen_bond_angstrom": 2.218, "share_of_its_oxygens_on_Si": 0.69, "share_of_its_oxygens_on_Hf": 0.31}}, "Si_O_Si_bridges": 42, "oxygens_on_one_Si": 12, "O_O_bonds": 0}, "structure_from_the_learned_potentials": {"cell_angstrom": [10.5, 10.5, 29.0], "elements": "Si O O O O O O O O O Si Si O Si O O O O O Si O O Si Si Si O O Si O O O O O Si Si Si Si O O O Si O Si O O Si O Si O O O O O O O Si Si O O Si O Si Si O O Si O O O O O Si Hf Hf O Hf Hf O O O Hf O Hf O O O O O O O O O O O Hf Hf O O O O O O O O O O O Hf O O O Hf O Hf Hf O Hf O O Hf O Hf Hf O O Hf O O Hf O O Hf Hf O Hf O O O Hf O Hf O O Hf O O Y O Y Y B O B O O O O O B O B Y O O", "tags": "01001000000011111010000110011010001111010101011010101011001001100001111011121212221222222221112211222112122112121211121212221112211121211112122111111111111111111111", "positions_angstrom": [[1.001, 0.464, 6.248], [10.358, 4.349, 14.01], [0.733, 9.462, 5.621], [10.414, 1.648, 5.906], [4.431, 8.373, 14.403], [9.079, 9.995, 8.585], [3.467, 5.588, 7.46], [7.79, 6.24, 5.26], [2.524, 7.428, 5.635], [0.857, 7.606, 7.573], [3.625, 1.691, 6.712], [9.263, 5.832, 5.842], [9.059, 0.316, 11.999], [5.438, 9.184, 13.277], [2.122, 10.255, 12.356], [10.171, 2.565, 12.125], [7.543, 6.674, 11.451], [1.061, 4.887, 7.809], [0.729, 9.098, 9.899], [0.24, 6.236, 8.203], [2.949, 3.075, 7.198], [9.174, 3.035, 7.939], [0.988, 7.881, 5.97], [7.74, 5.085, 11.251], [2.471, 5.416, 11.052], [4.939, 6.402, 5.312], [7.831, 2.153, 5.882], [0.699, 7.689, 10.703], [10.46, 6.554, 9.755], [4.55, 7.909, 7.392], [5.146, 2.271, 9.701], [6.599, 3.22, 7.939], [0.977, 0.293, 7.854], [2.572, 4.368, 8.072], [9.38, 1.588, 11.08], [0.091, 10.345, 9.106], [10.398, 4.114, 12.41], [7.339, 9.051, 10.439], [10.41, 6.859, 5.25], [5.544, 8.041, 12.178], [3.802, 6.824, 6.427], [3.434, 2.055, 12.037], [9.294, 2.764, 6.316], [7.762, 4.812, 9.632], [5.089, 1.95, 6.044], [6.524, 7.747, 10.914], [2.895, 4.466, 9.718], [7.906, 3.385, 8.917], [0.112, 7.954, 12.159], [3.947, 0.714, 7.945], [4.709, 0.01, 12.876], [9.305, 6.053, 7.467], [8.202, 2.347, 10.208], [6.349, 5.993, 7.422], [1.271, 4.644, 11.776], [3.479, 0.472, 11.852], [7.565, 9.588, 8.916], [6.233, 4.165, 5.485], [2.194, 6.977, 10.758], [6.339, 5.727, 5.815], [6.504, 0.295, 8.69], [4.968, 0.78, 9.214], [0.935, 4.944, 15.018], [2.498, 0.951, 5.8], [7.126, 8.416, 7.897], [6.422, 2.822, 6.352], [9.533, 4.225, 5.59], [9.227, 4.952, 11.794], [5.614, 7.174, 9.705], [6.643, 4.229, 11.998], [4.158, 10.462, 10.403], [5.906, 7.376, 8.127], [1.892, 2.88, 19.683], [9.014, 2.657, 19.539], [7.142, 1.767, 19.748], [8.837, 7.041, 23.321], [5.26, 8.428, 19.638], [1.833, 8.295, 21.737], [3.569, 9.58, 20.121], [1.836, 0.321, 21.932], [3.586, 9.708, 22.221], [5.336, 8.296, 21.739], [7.324, 5.398, 18.453], [0.089, 5.891, 23.745], [3.586, 3.084, 23.692], [8.836, 5.569, 21.935], [0.086, 8.331, 23.694], [5.334, 3.045, 21.735], [7.082, 3.083, 23.691], [7.085, 8.334, 23.696], [3.587, 0.644, 23.745], [1.667, 9.988, 18.113], [3.48, 1.725, 19.252], [8.91, 4.1, 18.1], [3.586, 4.456, 22.22], [0.086, 9.706, 22.223], [3.656, 4.199, 20.086], [7.35, 5.741, 16.378], [0.086, 3.083, 23.69], [7.085, 0.644, 23.75], [1.836, 3.046, 21.736], [7.095, 9.563, 20.065], [9.12, 6.518, 18.894], [3.587, 5.894, 23.748], [3.703, 7.15, 19.302], [8.835, 8.296, 21.739], [5.338, 0.32, 21.931], [10.453, 0.263, 17.218], [3.466, 6.336, 16.427], [5.335, 5.57, 21.932], [1.99, 3.746, 15.394], [7.085, 9.706, 22.225], [0.217, 5.653, 16.299], [1.837, 7.041, 23.319], [5.367, 2.917, 19.506], [8.858, 9.44, 17.995], [7.152, 0.378, 18.175], [8.835, 0.319, 21.936], [6.741, 7.144, 19.194], [5.336, 1.791, 23.319], [0.119, 4.225, 20.087], [8.836, 1.792, 23.32], [5.335, 7.041, 23.321], [7.084, 5.895, 23.745], [3.177, 9.257, 16.267], [3.832, 0.525, 17.586], [7.062, 4.262, 20.078], [0.086, 0.644, 23.746], [1.837, 1.793, 23.319], [3.029, 1.835, 16.359], [0.04, 9.125, 20.134], [1.891, 8.571, 19.565], [7.084, 4.457, 22.22], [0.33, 1.692, 19.416], [0.087, 4.457, 22.22], [5.676, 4.993, 14.668], [5.531, 1.685, 17.835], [5.383, 4.566, 18.129], [8.711, 8.336, 19.595], [1.839, 5.571, 21.929], [0.091, 5.297, 18.284], [3.582, 8.335, 23.691], [8.835, 3.045, 21.737], [3.566, 5.501, 18.192], [7.356, 0.244, 16.124], [3.722, 5.342, 12.082], [1.478, 7.752, 16.19], [1.274, 7.053, 18.34], [3.876, 6.126, 14.152], [4.78, 3.472, 11.302], [4.201, 9.288, 15.436], [0.224, 9.528, 15.607], [1.882, 2.48, 15.998], [1.912, 4.274, 18.166], [0.681, 1.904, 16.294], [6.771, 9.52, 14.143], [5.086, 10.332, 15.613], [0.047, 1.157, 10.027], [6.489, 10.234, 15.294], [5.373, 9.624, 18.076], [6.539, 5.332, 15.506], [0.156, 9.866, 13.067], [8.861, 1.448, 17.889], [1.734, 6.245, 14.413]]}, "structure_after_r2SCAN": {"cell_angstrom": [10.5, 10.5, 29.0], "elements": "Si O O O O O O O O O Si Si O Si O O O O O Si O O Si Si Si O O Si O O O O O Si Si Si Si O O O Si O Si O O Si O Si O O O O O O O Si Si O O Si O Si Si O O Si O O O O O Si Hf Hf O Hf Hf O O O Hf O Hf O O O O O O O O O O O Hf Hf O O O O O O O O O O O Hf O O O Hf O Hf Hf O Hf O O Hf O Hf Hf O O Hf O O Hf O O Hf Hf O Hf O O O Hf O Hf O O Hf O O Y O Y Y B O B O O O O O B O B Y O O", "tags": "01001000000011111010000110011010001111010101011010101011001001100001111011121212221222222221112211222112122112121211121212221112211121211112122111111111111111111111", "positions_angstrom": [[1.001, 0.464, 6.248], [10.816, 4.426, 13.976], [0.733, 9.462, 5.621], [10.414, 1.648, 5.906], [4.651, 8.662, 14.414], [9.079, 9.995, 8.585], [3.467, 5.588, 7.46], [7.79, 6.24, 5.26], [2.524, 7.428, 5.635], [0.857, 7.606, 7.573], [3.625, 1.691, 6.712], [9.263, 5.832, 5.842], [9.188, 0.367, 12.038], [5.654, 9.367, 13.234], [2.393, 10.02, 12.419], [10.271, 2.64, 12.078], [7.57, 6.683, 11.453], [1.061, 4.887, 7.809], [0.723, 9.147, 9.936], [0.24, 6.236, 8.203], [2.949, 3.075, 7.198], [9.174, 3.035, 7.939], [0.988, 7.881, 5.97], [7.698, 5.071, 11.336], [2.481, 5.478, 10.962], [4.939, 6.402, 5.312], [7.831, 2.153, 5.882], [0.733, 7.701, 10.669], [10.432, 6.59, 9.748], [4.55, 7.909, 7.392], [5.161, 2.236, 9.703], [6.599, 3.22, 7.939], [0.977, 0.293, 7.854], [2.572, 4.368, 8.072], [9.441, 1.634, 11.089], [0.083, 10.368, 9.102], [10.46, 4.185, 12.416], [7.35, 9.074, 10.452], [10.41, 6.859, 5.25], [5.618, 8.088, 12.238], [3.802, 6.824, 6.427], [3.322, 1.963, 11.94], [9.294, 2.764, 6.316], [7.823, 4.778, 9.721], [5.089, 1.95, 6.044], [6.558, 7.755, 10.911], [2.919, 4.452, 9.698], [7.906, 3.385, 8.917], [0.214, 7.926, 12.16], [3.947, 0.714, 7.945], [4.981, 0.189, 12.731], [9.305, 6.053, 7.467], [8.223, 2.339, 10.223], [6.349, 5.993, 7.422], [1.168, 4.805, 11.562], [3.588, 0.401, 11.805], [7.565, 9.588, 8.916], [6.233, 4.165, 5.485], [2.247, 7.029, 10.598], [6.339, 5.727, 5.815], [6.504, 0.295, 8.69], [4.982, 0.753, 9.19], [1.507, 5.068, 14.825], [2.498, 0.951, 5.8], [7.126, 8.416, 7.897], [6.422, 2.822, 6.352], [9.533, 4.225, 5.59], [9.074, 4.886, 12.135], [5.625, 7.191, 9.72], [6.463, 4.326, 12.004], [4.214, 10.375, 10.356], [5.906, 7.376, 8.127], [2.538, 3.227, 19.532], [9.639, 2.994, 19.377], [7.785, 2.098, 19.592], [9.503, 7.391, 23.156], [5.914, 8.713, 19.478], [2.499, 8.645, 21.572], [4.222, 9.914, 19.908], [2.502, 0.67, 21.767], [4.252, 10.057, 22.056], [6.001, 8.645, 21.574], [8.005, 5.737, 18.303], [0.755, 6.241, 23.58], [4.251, 3.434, 23.527], [9.502, 5.918, 21.77], [0.752, 8.681, 23.529], [6.0, 3.394, 21.571], [7.748, 3.433, 23.526], [7.751, 8.683, 23.532], [4.253, 0.994, 23.58], [2.238, 10.468, 18.074], [4.153, 2.07, 19.246], [9.565, 4.429, 17.931], [4.252, 4.806, 22.056], [0.752, 10.056, 22.058], [4.32, 4.57, 19.921], [8.082, 6.366, 16.307], [0.752, 3.432, 23.525], [7.751, 0.994, 23.585], [2.502, 3.396, 21.571], [7.749, 9.903, 19.914], [9.787, 6.837, 18.758], [4.252, 6.243, 23.583], [4.37, 7.466, 19.047], [9.501, 8.645, 21.574], [6.004, 0.67, 21.766], [11.054, 0.466, 17.026], [4.088, 6.488, 16.162], [6.001, 5.92, 21.767], [2.581, 3.892, 15.209], [7.751, 10.056, 22.06], [0.878, 5.841, 16.131], [2.503, 7.39, 23.154], [6.025, 3.253, 19.357], [9.449, 9.719, 17.82], [7.78, 0.694, 18.011], [9.501, 0.669, 21.771], [7.427, 7.456, 19.119], [6.002, 2.141, 23.154], [0.798, 4.618, 19.933], [9.502, 2.141, 23.156], [6.001, 7.391, 23.156], [7.75, 6.244, 23.58], [3.756, 9.382, 16.5], [4.421, 0.788, 17.629], [7.744, 4.592, 19.927], [0.752, 0.993, 23.581], [2.503, 2.142, 23.154], [3.569, 2.066, 16.393], [0.688, 9.425, 19.969], [2.522, 8.913, 19.347], [7.75, 4.807, 22.056], [0.946, 2.085, 19.395], [0.753, 4.806, 22.055], [6.541, 5.96, 14.376], [6.128, 1.979, 17.737], [6.076, 4.883, 17.956], [9.346, 8.65, 19.439], [2.504, 5.92, 21.764], [0.756, 5.633, 18.12], [4.248, 8.684, 23.526], [9.501, 3.395, 21.572], [4.243, 5.786, 17.97], [7.816, 0.453, 15.939], [3.728, 5.361, 11.984], [2.119, 7.869, 15.889], [1.905, 7.406, 18.101], [4.46, 6.347, 13.8], [4.672, 3.422, 11.256], [4.622, 9.515, 15.513], [0.802, 9.658, 15.485], [2.453, 2.66, 15.869], [2.575, 4.589, 17.997], [1.239, 2.076, 16.064], [7.034, 9.667, 14.043], [5.489, 10.592, 15.568], [0.074, 1.189, 10.009], [6.872, 10.448, 15.186], [6.05, 9.914, 17.946], [7.334, 6.145, 15.317], [0.34, 9.863, 13.007], [9.514, 1.729, 17.742], [2.288, 6.353, 14.174]]}, "run_times": ["melt and quench of 2 cells with the learned potential PET-MAD, 64 runs (164 atoms): 2,114 to 5,485 s each on 4 vCPUs (AMD EPYC, Intel Xeon).", "r²SCAN relaxation, 128 runs (164 atoms): 118 to 1,173 s each on 16 vCPUs (AMD EPYC, Intel Xeon).", "HSE06 single point, 4 runs (164 atoms): 602 to 1,145 s each on 16 vCPUs (Intel Xeon)."]}